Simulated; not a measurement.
{"formula": "RbLiThS3", "space_group": "Cmcm", "property": "spin–orbit splittings at the band edges", "method": {"name": "r²SCAN with spin–orbit coupling", "program": "dft", "known_error": "In our tests on 11 semiconductors with no atom heavier than tellurium, r²SCAN's split-off energies were typically 5% under the measured ones (in Carrier and Wei, arXiv:cond-mat/0403409), while its gaps are usually too narrow, and its spin splittings have had only one test against measurement (Sakano et al., arXiv:1205.3005)."}, "notes": ["The bands, and so the gap, were made self-consistent with spin–orbit coupling, with no atom moved.", "The crystal has an inversion, which with time reversal keeps every level twofold, so no band's spins are split.", "Coordinates of k are in the reciprocal axes of the conventional cell.", "The remaining notes are on the crystal's structure and ground state.", "The gap in r²SCAN+rVV10 is typically 20 to 30% too narrow, by our tests."], "values": {"r²SCAN_gap_without_the_coupling_eV": 3.29, "r²SCAN_gap_with_the_coupling_eV": 3.28, "valence_top_at": "near k = (0.35, 1, 0)", "conduction_bottom_at": "zone-boundary point k = (0, 1, 0)", "valence_spin_splitting_meV": 0, "valence_spin_splitting_coefficient_α_eV_Å": 0, "conduction_spin_splitting_meV": 0, "conduction_spin_splitting_coefficient_α_eV_Å": 0}, "structure": {"cell": {"a": 4.193, "b": 14.026, "c": 10.802}, "sites": [["Rb", "4c", 0, 0.2603, 0.25], ["Li", "4c", 0, 0.5389, 0.25], ["Th", "4a", 0, 0, 0], ["S", "4c", 0, 0.9479, 0.25], ["S", "8f", 0, 0.3765, 0.5569]], "relaxed_in": "r²SCAN+rVV10", "starting_structure": "a calculated one from the Open Quantum Materials Database"}, "ground_state": {"method": "r²SCAN+rVV10", "program": "dft", "energy_above_hull_meV_per_atom": 0, "magnetic_order": "none"}, "notes_on_the_results": {"notes": ["Without the coupling, neither edge is a threefold level that lies clear of the other bands, so no split-off energy is given."]}, "run_times": {"this_property": ["r²SCAN single point, 2 runs (12 atoms): 19 s (48 k-points) and 34 s (144 k-points) on 4 vCPUs (Intel Xeon).", "r²SCAN single point with band energies (12 atoms, 48 k-points, bands at 52 k-points): 4 s on 16 vCPUs (AMD EPYC).", "r²SCAN single point with band energies, 2 runs (12 atoms, 48 k-points): 11 s (bands at 7 k-points) and 17 s (bands at 14 k-points) on 4 vCPUs (Intel Xeon).", "r²SCAN+SOC single point with band energies (12 atoms, 48 k-points, with a search for the band edges over many further k-points): 18 s on 16 vCPUs (Intel Xeon).", "Together these used 11 vCPU-minutes."]}}